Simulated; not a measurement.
{"formula": "C11H14N4O7", "space_group": "P-1", "property": "refractive index and optical absorption", "method": {"name": "r²SCAN+rVV10 by independent particles, moved to HSE06's gap, without excitons, local fields, phonons or spin–orbit coupling", "program": "dft", "known_error": "In our tests on three crystals of molecules or rare-gas atoms the refractive index was 6 to 9% too high, partly because their relaxed cells are denser than the measured ones."}, "notes": ["Local fields, which are strong in a molecule or a molecular ion, would lower the index most along its bonds, and can halve the birefringence, though they hardly changed a carbonate's.", "The onsets rest on HSE06's gap, which is too narrow in such crystals, and leave out excitons, which lower a real edge and so take back much of that error, or reverse it. In our two tests, that gap lay 0.3 and 0.4 eV above the measured edge of absorption.", "Coordinates of k are in the reciprocal axes of the conventional cell.", "The remaining notes are on the crystal's structure and ground state.", "In a crystal of molecules, the gap in r²SCAN+rVV10 was typically 35 to 45% narrower than by G₀W₀ in our tests."], "values": {"refractive_index_at_long_wavelengths": 1.85, "electronic_permittivity": 3.41, "refractive_index_at_589_nm": 1.97, "refractive_index_at_589_nm_by_polarisation": {"at 10° from a": 1.61, "at 45° from b": 2.04, "at 28° from c": 2.2}, "birefringence_at_long_wavelengths": 0.447, "birefringence_at_589_nm": 0.591, "abbe_number": 6.5, "onset_of_direct_absorption_at_1_per_μm_eV": 2.89, "onset_above_band_gap_eV": 0.09, "onset_of_direct_absorption_at_10_per_μm_eV": 3.0, "direct_absorption_at_589_nm_per_μm": 0, "efficiency_of_an_ideal_solar_cell_0.5_μm_thick_by_direct_absorption_percent": 5.7}, "structure": {"cell": {"a": 6.55, "b": 9.177, "c": 11.677, "alpha": 104.35, "beta": 94.38, "gamma": 110.31}, "sites": [["C", "2i", 0.053, 0.2684, 0.0973], ["C", "2i", 0.1289, 0.8649, 0.9997], ["C", "2i", 0.211, 0.6004, 0.8384], ["C", "2i", 0.2129, 0.9057, 0.5183], ["C", "2i", 0.2415, 0.9743, 0.4253], ["C", "2i", 0.2364, 0.9992, 0.643], ["C", "2i", 0.2914, 0.7984, 0.0455], ["C", "2i", 0.3089, 0.1415, 0.4494], ["C", "2i", 0.3183, 0.1736, 0.6577], ["C", "2i", 0.3544, 0.2433, 0.5665], ["C", "2i", 0.3881, 0.7262, 0.9416], ["H", "2i", 0.0763, 0.4256, 0.2656], ["H", "2i", 0.0538, 0.9141, 0.072], ["H", "2i", 0.1418, 0.3695, 0.0638], ["H", "2i", 0.1176, 0.7567, 0.7614], ["H", "2i", 0.1719, 0.2261, 0.134], ["H", "2i", 0.1189, 0.4923, 0.8636], ["H", "2i", 0.2145, 0.9636, 0.9625], ["H", "2i", 0.2049, 0.7049, 0.0873], ["H", "2i", 0.212, 0.8981, 0.3339], ["H", "2i", 0.2812, 0.5642, 0.7596], ["H", "2i", 0.4244, 0.8941, 0.115], ["H", "2i", 0.4145, 0.3741, 0.5843], ["H", "2i", 0.4905, 0.8234, 0.9082], ["H", "2i", 0.4942, 0.6679, 0.9701], ["O", "2i", 0.0916, 0.6539, 0.3792], ["O", "2i", 0.1865, 0.671, 0.5654], ["O", "2i", 0.1932, 0.9419, 0.7278], ["O", "2i", 0.2228, 0.249, 0.8418], ["O", "2i", 0.336, 0.123, 0.2531], ["O", "2i", 0.3514, 0.3527, 0.3699], ["O", "2i", 0.4715, 0.5917, 0.1936], ["N", "2i", 0.0452, 0.6652, 0.8003], ["N", "2i", 0.1577, 0.7322, 0.4865], ["N", "2i", 0.3341, 0.2101, 0.3513], ["N", "2i", 0.3599, 0.2839, 0.7773]], "relaxed_in": "r²SCAN+rVV10", "starting_structure": "a measured one from the Crystallography Open Database"}, "ground_state": {"method": "r²SCAN+rVV10", "program": "dft", "energy_above_hull_meV_per_atom": 456, "magnetic_order": "none"}, "notes_on_the_results": {"notes": ["Every transition is moved up by 0.74 eV, which makes the least direct gap 2.89 eV, as in HSE06. The band gap in HSE06 is 2.80 eV, and without phonons nothing is absorbed between the two.", "The transition across r²SCAN+rVV10's least direct gap, at the zone-boundary point k = (0, 0, 0.5), is forbidden or nearly so: its Kane energy 2|p|²/m is under 0.01 eV. The first transition at that point whose mean Kane energy is 1 eV or more lies 0.44 eV higher.", "Some polarisation reaches 1 per μm at 2.89 eV, and at 3.24 eV all of them do, a spread of 0.35 eV. The first polarisation lies at 25° from b and the last at 13° from a, 61° apart.", "Up to 10 eV, the mean ε₂, smoothed by 0.1 eV, has 5 peaks, of which the lowest in energy and the most prominent are 4.5 at 3.4 eV, 1.2 at 4.2 eV, 3.1 at 5.4 eV and 0.97 at 7.3 eV.", "Sunlight (AM1.5G) offers 3.1 mA/cm² above the band gap of 2.80 eV, of which a film 500 nm thick on a mirror, with no reflection at its front, absorbs 2.5 by direct transitions. With only the radiative loss of a perfect absorber with that gap, a film's efficiency would be 5.7%.", "The remaining notes are on the crystal's structure and ground state.", "Its volume ends 8% smaller than in the measured structure from which it began. The calculation leaves out thermal and zero-point expansion."]}, "run_times": {"this_property": ["HSE06 single point with band energies (72 atoms, 18 k-points, bands at 6 k-points): 58 s on 32 vCPUs (Intel Xeon).", "r²SCAN+rVV10 single point with independent-particle optics (72 atoms, 36 k-points, 18-point k-mesh for the optics, 281 bands, k·p interpolation between the k-points): 70 s on 16 vCPUs (Intel Xeon).", "r²SCAN+rVV10 single point with independent-particle optics (72 atoms, 36 k-points, 1 k-point for the optics, 91 empty bands): 65 s on 16 vCPUs (Intel Xeon).", "Together these used 67 vCPU-minutes."]}}